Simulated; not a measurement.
{"formula": "Mg2SeS", "space_group": "P3m1", "property": "point defect", "of": {"defect": "Cl on S's site"}, "method": {"name": "HSE06 supercell at one k-point, with the atoms held where r²SCAN left them after a search in PBEsol, and corrected for its size", "program": "VASP 6.6.1, with our DFT code for the band gap and the permittivities, and pydefect 0.10.1 for the correction"}, "notes": ["Charges from +1 to −1 were calculated, in a supercell of 48 atoms whose images lie 10.6 Å apart. There, at one mean-value k-point, away from Γ, VASP relaxed twelve defect structures with PBEsol, and then, with r²SCAN, the best at each charge that the defect held. A relaxation stops, often at its first step in the second functional, once it is predicted to gain under 4 meV more in the first or 8 meV in the second, and that gain is counted. One that runs out of steps may have up to 50 meV left. The size correction (after Kumagai and Oba) uses a static permittivity of 6.4 to 7.0 by axis.", "Only the nearest neighbours are listed, so longer bonds may be left out.", "The remaining notes are on the crystal's structure and ground state.", "The gap in r²SCAN is typically 20 to 30% too narrow, by our tests."], "caution": "Some of these results are doubtful; see the notes after them.", "values": {"host_band_gap_eV": 3.86, "stable_charges": [1, 0], "further_charges_may_be_stable": true, "transition_levels": [{"charges": "+1/0", "above_valence_band_eV": null, "below_conduction_band_eV": null}]}, "structure": {"cell": {"a": 4.123, "c": 6.64}, "sites": [["Mg", "1a", 0, 0, 0], ["Mg", "1b", "1/3", "2/3", 0.4769], ["Se", "1a", 0, 0, 0.6111], ["S", "1b", "1/3", "2/3", 0.1073]], "relaxed_in": "r²SCAN", "starting_structure": "a calculated one from the Open Quantum Materials Database"}, "ground_state": {"method": "r²SCAN", "program": "our DFT code", "energy_above_hull_meV_per_atom": 21, "magnetic_order": "none"}, "notes_on_the_results": {"notes": ["VASP then ran HSE06 on three of the defect's structures and on the perfect cell, with the atoms held. Those are the states that were stable in r²SCAN or might become so, and the hybrid hasn't tested any other charge. The valence-band top is the perfect cell's highest level, moved by r²SCAN's step from its k-point to the true top, and the gap of 3.9 eV is HSE06's by our DFT code.", "As the Fermi level rises through the gap, the defect's charge goes from +1 to 0. (+1/0) isn't settled: at a charge of 0, the search for a trapped electron found only one that has at most a quarter of its orbital on any one atom, and whose depth this method can't give. Such a carrier can still be a small polaron that one atom shares with its neighbours. By r²SCAN or r²SCAN+rVV10, with the self-interaction taken out, most that we examined had over two thirds of their orbital on seven atoms. It isn't known whether the defect can turn negative.", "Counting from the valence-band top, the study from r²SCAN's energies, in the same gap, has (+1/0) not settled.", "At a charge of +1, it has 4 Mg at 2.64 to 2.73 Å, where S had 4 Mg at 2.45 to 2.48 Å.", "These further numbers aren't settled. By HSE06's own states, at +1, 0 and −1, (+1/0) lies 0.20 eV inside the conduction band. The energy of an electron in a wide orbital depends on the cell. At its one k-point, the perfect crystal's lowest empty level lies 0.80 eV above the conduction-band bottom, and the electron gains up to 0.11 eV by exchange with itself.", "HSE06 often makes so wide a gap too narrow, by a few tenths of an eV or, in the widest, by over 2 eV, so levels may lie further from one edge or both than is given, and one just inside the true gap may be missed."], "on_the_method": {"known_error": "Twenty donors' levels were 0.13 eV from measured ones on average, but the eight deeper than 0.1 eV were 0.3 off and the worst 1.2."}}, "run_times": {"this_property": ["Our DFT code, r²SCAN single point (4 atoms, 144 k-points): 3 s on 4 vCPUs (AMD EPYC).", "Our DFT code, HSE06 single point with band energies (4 atoms, 75 k-points, bands at 1 k-point): 10 s on 16 vCPUs (AMD EPYC).", "Our DFT code, r²SCAN single point with band energies (4 atoms, 240 k-points, bands at 4 k-points): 6 s on 4 vCPUs (AMD EPYC).", "Our DFT code, r²SCAN DFPT Γ-point phonons, permittivity and Born charges with their ground state (4 atoms, 144 k-points, further k-points of its own for the field's response): 18 s on 4 vCPUs (AMD EPYC).", "pydefect, finite-size charge corrections, 17 runs: 2 to 3 s each on 4 vCPUs (AMD EPYC), summing to 43 s.", "Its runs, timed or not, include those on the perfect crystal, and the semilocal search for the defect's structures."]}}